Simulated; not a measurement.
{"film": "amorphous InGaZnO₄ (cooled at 270 K/ps)", "defect": "one added H", "series": "Added H atoms in amorphous InGaZnO₄ (cooled at 270 K/ps), from site to site", "method": "Plane-wave PAW DFT in our DFT code, at the one k-point (¼, ¼, ¼) and at the film's own fixed lattice. r²SCAN found the structures, with the middle of a smooth cutoff at 330 eV in the searches and then at 540 eV. HSE06, DD-PBE0 and HISS are single points at those structures, at 510 eV. DD-PBE0 has 1/ε∞ = 0.279 of exact exchange, by the film's calculated ε∞, and HISS is a double range-separated hybrid. An even number of electrons was relaxed without spin, and then tested for a lower magnetic state in r²SCAN, but in the hybrids only at saddles with a narrow gap. \"HSE06, relaxed\" is no single point, but has each structure converged again in HSE06. At each charge DFT relaxed starting structures about the site, and for a full shell that stayed there a learned potential proposed more. The lowest form at the site was taken, which needn't be the lowest in the cell. Where hops were searched, it then settled, step by step, into any lower minimum that it reaches with its electrons kept, either over less than 0.2 eV or, if that minimum is no hop away, by a way no higher than its lowest hop. Values are for the settled form unless they say otherwise. H was searched throughout one sphere, of radius 3.5 Å about an O, so its forms lie at different places. At +1 it's a hydroxyl. At −1 it was searched as H⁻ on metal, and separately as a hydroxyl beside two electrons that metals trap within 4.2 Å of the H, and a level takes the lower of those in each method unless it says otherwise. That second search mostly began by drawing two metals together as the O between them made way. It had no learned potential, hops or settling, so how fast its form arises is unknown, and charge 0 wasn't started from it. A formation energy has the Fermi level at the conduction edge, counts O from ½O₂ and H from ½H₂ at rest, and has Kumagai and Oba's correction for a charge's images. A level (q/q′) is the Fermi level at which those charges tie. Levels are counted from the same method's conduction edge in the perfect cell, with its atoms at rest, so a negative one is in the gap and a positive one in the band. That edge is at Γ, from a 2×2×2 mesh. Electrons that spread over more than a quarter of the atoms are the band's, and give no value. Atoms' shares and charges, lengths and harmonic wavenumbers are r²SCAN's. A free energy adds the ideal gas and three modes for each atom that comes or goes, and no other change in the film's vibrations or edges. To see whether the glass itself had relaxed, each full shell's form was undone, with any missing O put back in the best of up to 25 holes. A form one hop away wasn't, and may include such a gain. It's the end of one of the lowest few hops, and others may end lower. In, Ga and Zn count as bonded to O within 2.65, 2.35 and 2.5 Å, and to H within 2.45, 2.2 and 2.25. A bond to O is broken or made if it passes that by 0.15 Å on both sides. Coordinates are in Å from the O, the vacant site, the H or the middle of two H.", "film's_making": "The film is modelled by 8 cubic, periodic and stoichiometric cells of 168 atoms, with no surface and no hydrogen of their own. A learned potential cooled each from a melt, at 270 K/ps from 1,900 to 700 K, at no pressure. r²SCAN relaxed the cells to zero pressure, though a cube keeps a shear stress of about 1 GPa, and aged them: it put a vacancy (neutral, and +2) or a proton at each O, or a hydride beside each metal atom, relaxed, undid that and relaxed again, and kept any form that was over 0.04 eV lower with no O–O or metal–metal bond. A wider search can still find lower ones. A sputtered or ALD film isn't made so, and its structure may differ.", "known_errors": "At 34 sites r²SCAN's search was repeated with twice the effort and another seed. Of their 60 forms, 49 kept their energy within 0.05 eV. Seven came out lower, by up to 0.4 eV (about 30% of r²SCAN's gap), and four higher, by up to 0.75. Forms in five compositions were relaxed again in cells eight times as large, in r²SCAN at the lower cutoff and with no new search. Some bare vacancies then gave their electrons to the band, and fell by 0.4 to 1.5 eV (30% of r²SCAN's gap or more), so the small cell can hold forms that a film wouldn't. They were all three neutral ones whose filled level lay within 0.3 eV of the conduction edge, three of 13 from there to 0.7, and seven of nine at +1 within 0.6, but none of 13 deeper forms. With electrons kept at the defect, 39 levels moved by 0.05 eV (root mean square; 4% of that gap), and 81 formation energies by 0.06, but 20 others, in which more than five atoms move over 0.5 Å, by 0.18 (15%). At the same structures, 16 r²SCAN levels differed in VASP by 0.04 eV, and 40 formation energies by 0.07 (root mean squares; 3 and 5% of the gap). From each method's conduction edge, 29 levels lay on average 0.57 eV higher in r²SCAN than in the RPA with G₀W₀'s edge, and 0.40 higher in HSE06 (19 and 14% of G₀W₀'s gap). DD-PBE0's and HISS's differed from the RPA's by 2 and 5% of it (root mean squares), though their gaps are 17% wider. Those tests were made before the hydroxyl was searched at −1. With about twice the starts its energy stayed within 0.05 eV at 17 of 24 sites, fell at six, by up to 0.3 eV (about 25% of r²SCAN's gap), and rose at one, by 0.4. A site then also starts from the whole cell's other minima, which lowered about one in eight, by a median of 0.3 eV and up to 1.2. Others may be missed by as much. In cells eight times as large, 20 forms with two electrons trapped beside one H were relaxed again too. Five of the nine whose filled level lay over r²SCAN's conduction edge or within 0.3 eV of it gave them to the band, but none of 11 deeper ones. With their electrons kept, their levels moved by 0.05 eV (root mean square; 3% of r²SCAN's gap). With the hydroxyl, 13 r²SCAN levels differed in VASP by 0.02 eV (2% of the gap), and 11 lay on average 0.57 eV over the RPA's, HSE06's 0.36 over, DD-PBE0's 0.04 under and HISS's 0.06 over (19, 12, 1 and 2% of G₀W₀'s gap). The correction for images puts its whole charge at the H, which by a model of two point charges lowers its level by about 0.02 eV.", "lab_check": "We found no measured thermodynamic level or formation energy of this defect in an amorphous film, so those and their trends with composition are unchecked. r²SCAN and HSE06 make H a shallow donor in crystalline ZnO, In₂O₃ and β-Ga₂O₃, as H or muonium is observed to be, while DD-PBE0 and HISS put its (+1/−1) level 0.3 eV under β-Ga₂O₃'s conduction edge. In dense amorphous InGaZnO₄ each method makes the lowest H⁺ stabler than the lowest H⁻ up to the conduction edge, in all eight cells, and in HSE06 no neutral atom was stable at any of 58 sites, as measured carriers and muons imply. A hydroxyl beside two trapped electrons, which was searched after that check, is stabler than the cell's lowest H⁺ at the edge in one of them in DD-PBE0 and HISS, and in none in r²SCAN or HSE06. With no bar set, H⁻'s filled level there (at the 50 or so sites where it stood out from the valence band) was on average 27% shallower in HSE06 than a measured state that grows with H but may be OH's, and 3 to 6% deeper in HISS and DD-PBE0. Five of hydrogen's harmonic wavenumbers in crystalline ZnO and In₂O₃ were 5.3% from measured ones in r²SCAN (root mean square, with the stretches' anharmonicity taken out), which just misses our bar of 5%. HSE06's gap of amorphous InGaZnO₄ is 21% under measured ones, and DD-PBE0's and HISS's are 8 to 9% over.", "cell": {"atoms": "In24 Ga24 Zn24 O96", "side_Å": 13.05, "film's_density_g/cm³": 5.75}, "site": "cell 2, site 153, an O that was chosen at random, apart from its cell's others", "cell's_gap_eV": {"r²SCAN": 1.41, "HSE06": 2.52, "DD-PBE0": 3.5, "HISS": 3.42, "HSE06, relaxed": 2.54}, "calculated_static_permittivity_in_the_correction": 12.3, "charges": [{"charge": "+1", "starting_structures": "55, of which 13 went to another place or bonding", "hydrogen_is": "a hydroxyl", "hydrogen": [{"nearest_O_Å": 1.03, "next_O_Å": 1.47, "between_those_O_Å": 2.49, "nearest_O's_metals": "Zn at 1.98 Å (4 O), Zn at 1.99 Å (5 O), In at 2.13 Å (5 O)", "Bader_charge_e": 0.63}], "from_the_chosen_site_Å": 6.16, "film's_change": {"furthest_move": "O by 1.34 Å", "move_over_0.5_Å": "2 O, 5 Zn and 1 In", "bonds_broken": "2 In–O and 3 Zn–O", "bonds_made": "2 In–O, 1 Ga–O and 4 Zn–O"}, "atoms_within_3.5_Å_xyz": "H 0.00 0.00 0.00; O -0.52 0.88 -0.13; O 0.72 -1.24 0.31; Zn -2.00 0.54 1.13; Zn 0.72 2.39 0.26; Zn 0.03 -1.36 2.18; Ga 0.02 -2.45 -0.87; O -1.13 -1.38 -1.89; In 2.31 -0.47 -1.15; In -0.88 1.34 -2.18; O -1.01 0.16 2.66; O 0.96 0.41 -2.73; O 2.35 1.69 -0.61; O 1.87 1.45 2.19; O 1.47 -2.30 -2.08", "H's_wavenumbers_cm⁻¹": [2449, 1297, 1172], "formation_energy_eV": {"r²SCAN": -1.38, "HSE06": -1.16, "DD-PBE0": -0.72, "HISS": -0.63, "HSE06, relaxed": -1.15}, "of_which_the_images'_correction_in_r²SCAN_eV": 0.12}, {"charge": "0", "searched_without": "any start from the hydroxyl beside trapped electrons, which with one electron may be a form too, and the lowest", "starting_structures": "2, of which 1 gave electrons to the conduction band", "hydrogen_is": "H on metal", "hydrogen": [{"nearest_O_Å": 2.5, "its_metals": "Zn at 1.71 Å (3 O), Zn at 1.85 Å (4 O)", "Bader_charge_e": -0.22}], "from_the_chosen_site_Å": 2.21, "film's_change": {"furthest_move": "Zn by 1.02 Å", "move_over_0.5_Å": "1 Zn and 2 O", "bonds_broken": "2 Zn–O", "bonds_made": "1 Zn–O"}, "formation_energy_eV": {"r²SCAN": 1.87, "HSE06": 2.36, "DD-PBE0": 2.42, "HISS": 2.56}}, {"charge": "−1", "searched_as": "H⁻ on metal", "starting_structures": "45, of which 5 went to another place or bonding and 8 gave electrons to the conduction band", "hydrogen_is": "H on metal", "hydrogen": [{"nearest_O_Å": 2.648, "its_metals": "Zn at 1.59 Å (3 O), Zn at 2.02 Å (4 O)", "Bader_charge_e": -0.43}], "from_the_chosen_site_Å": 2.4, "film's_change": {"furthest_move": "O by 0.99 Å", "move_over_0.5_Å": "2 O and 1 Zn", "bonds_broken": "2 Zn–O", "bonds_made": "1 Zn–O"}, "atoms_within_3.5_Å_xyz": "H 0.00 0.00 0.00; Zn -0.25 0.73 -1.39; Zn 0.07 1.67 1.14; O -0.79 -1.21 2.22; In -2.40 -0.38 1.07; O 2.05 -1.57 0.63; O 0.17 2.60 -0.70; O -2.04 -1.68 -0.55; O -1.80 1.58 1.35; Ga 0.61 -2.19 1.56; O 1.78 1.27 1.82; O 0.66 0.10 -3.00; Zn -0.80 -2.38 -1.88; Ga 2.88 -0.04 1.27; O -2.09 0.88 -2.21", "H's_wavenumbers_cm⁻¹": [1684, 754, 607], "highest_filled_Kohn–Sham_level_with_over_8%_on_H,_where_near_or_over_the_valence_edge_eV": {"r²SCAN": -0.9, "HSE06": -1.87, "DD-PBE0": -2.82, "HISS": -2.65, "HSE06, relaxed": -1.91}, "formation_energy_eV": {"r²SCAN": 0.91, "HSE06": 0.81, "DD-PBE0": 0.38, "HISS": 0.45, "HSE06, relaxed": 0.77}, "of_which_the_images'_correction_in_r²SCAN_eV": 0.09, "to_add_for_a_free_energy_eV": {"for its H, against 0.05 bar of H₂": {"100 °C": 0.3}}}, {"charge": "−1", "searched_as": "a hydroxyl beside two trapped electrons", "starting_structures": "95, of which 46 gave electrons to the conduction band, 4 went to another place or bonding and 8 trapped their charge elsewhere in the film", "hydrogen_is": "a hydroxyl", "hydrogen": [{"nearest_O_Å": 1.0, "next_O_Å": 1.62, "between_those_O_Å": 2.61, "nearest_O's_metals": "Zn at 1.98 Å (4 O), Zn at 2.03 Å (4 O), In at 2.31 Å (4 O)", "Bader_charge_e": 0.62}], "trapped_electrons": {"of_the_highest_filled_level": "In with 4 O has 20% (and gains 0.63 e), Zn with 3 O has 13% (and gains 0.31 e)", "closest_of_those_metals": "In–Zn at 2.85 Å, against 4.54 in the perfect film"}, "from_the_chosen_site_Å": 3.4, "film's_change": {"furthest_move": "O by 1.15 Å", "move_over_0.5_Å": "7 O, 2 Zn, 1 In and 1 Ga", "bonds_broken": "2 In–O and 1 Zn–O", "bonds_made": "1 Zn–O"}, "atoms_within_3.5_Å_xyz": "H 0.00 0.00 0.00; O -0.87 0.18 -0.45; O 1.30 -0.55 0.80; Zn -0.91 1.91 -1.42; Ga 0.36 -1.62 1.98; Zn -1.41 -1.29 -1.74; Ga 2.16 0.98 1.43; In -2.64 0.01 1.02; In 1.54 -2.31 -0.72; O -1.32 -0.93 2.39; O 0.18 -3.02 0.83; O 0.01 1.12 -2.96; O 1.06 2.31 1.93; O 0.22 -2.12 -2.38; Zn -0.72 2.79 1.48; Zn 1.06 -0.48 -3.14; O 3.27 1.14 0.00", "H's_wavenumbers_cm⁻¹": [2991, 1124, 988], "trapped_electrons'_Kohn–Sham_level_eV": {"r²SCAN": 0.02, "HSE06": -0.44, "DD-PBE0": -1.25, "HISS": -0.78, "HSE06, relaxed": -0.59}, "formation_energy_eV": {"r²SCAN": 1.01, "HSE06": 0.75, "DD-PBE0": 0.37, "HISS": 0.61, "HSE06, relaxed": 0.7}, "of_which_the_images'_correction_in_r²SCAN_eV": 0.07, "relaxed_at_+1,_in_r²SCAN_at_the_lower_cutoff": {"over_the_form_given_at_+1_eV": 0.96, "film's_furthest_atom_from_its_first_place_Å": 0.45}}], "level_(+1/−1)_from_the_conduction_edge_eV": {"r²SCAN": 1.14, "HSE06": 0.95, "DD-PBE0": 0.55, "HISS": 0.54, "HSE06, relaxed": 0.92}, "that_level_with_each_form_at_−1_eV": {"searched as H⁻ on metal": {"r²SCAN": 1.14, "HSE06": 0.98, "DD-PBE0": 0.55, "HISS": 0.54, "HSE06, relaxed": 0.96}, "searched as a hydroxyl beside two trapped electrons": {"r²SCAN": 1.19, "HSE06": 0.95, "DD-PBE0": 0.55, "HISS": 0.62, "HSE06, relaxed": 0.92}}, "stable_charge_at_the_conduction_edge,_before_any_hop": {"r²SCAN": "+1", "HSE06": "+1", "DD-PBE0": "+1", "HISS": "+1", "HSE06, relaxed": "+1"}, "those_methods_agree_on_it": true, "notes": ["At charge +1, it settled outside the places or the bonding that were searched, and the values are for where it went.", "At charge 0, in relaxed HSE06, the electrons lie in the conduction band, so there is no value.", "At charge 0, the program warns of gap_may_close in relaxed HSE06.", "At charge 0, relaxing in HSE06 led to another structure, with a move of 1.8 Å, so that has no value.", "In the first form at −1, the film doesn't go back once the defect is undone, but in r²SCAN stays 0.10 eV over where it began.", "In the second form at −1, in r²SCAN, the highest filled level lies over the conduction edge or within 0.3 eV of it, so in a larger cell the band may take its electrons."], "note_on_the_runs": "A run of rough relaxations has up to four, with the time of all and the steps of the longest.", "run_times": ["rough r²SCAN relaxations of a search, in our DFT code, 32 runs (168 to 169 atoms): 31 to 521 s each on 8 vCPUs (AMD EPYC).", "relaxations with a learned potential, and not DFT, 2 runs (169 atoms): 4 to 5 s each on one shared H100.", "r²SCAN relaxation and single point, in our DFT code, 7 runs (168 to 169 atoms): 167 to 402 s each on 8 vCPUs (AMD EPYC, Intel Xeon).", "single points in HSE06, DD-PBE0, HISS, with the search for lower states, in our DFT code, 4 runs (168 to 169 atoms): 40 to 99 s each on one H200.", "HSE06 relaxation and single point, in our DFT code, 4 runs (168 to 169 atoms): 22 to 74 s each on one H200.", "r²SCAN force constants by finite differences, in our DFT code, 3 runs (169 atoms): 291 to 1,610 s each on 8 vCPUs (AMD EPYC, Intel Xeon).", "the molecule H₂ in each method, in our DFT code (2 atoms): 52 s on one H200.", "rough r²SCAN relaxations of a search, in our DFT code, 26 runs (168 to 169 atoms): 131 to 2,975 s each on 4 vCPUs (AMD EPYC, Intel Xeon).", "single points in HSE06, DD-PBE0, HISS, with the search for lower states, in our DFT code (169 atoms): 51 s on one H100.", "HSE06 relaxation and single point, in our DFT code (169 atoms): 31 s on one H100.", "single points in r²SCAN, HSE06, DD-PBE0, HISS, with the search for lower states, in our DFT code (168 atoms): 123 s on one H200.", "single points in HSE06, with the search for lower states, in our DFT code (168 atoms): 35 s on one H200."]}